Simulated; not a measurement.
{"formula": "Sr2InN", "space_group": "P2_1/m", "property": "plasma frequency and Fermi velocity", "method": {"name": "r²SCAN+rVV10", "program": "The DFT code and BoltzTraP2 26.3.1", "known_error": "In our tests on 28 metals, its plasma frequencies missed the measured ones by 13% in the median and were mostly too high, most of all in the magnets Fe and FeSn, at 1.7 and 2.6 times the measured."}, "notes": ["BoltzTraP2 interpolated the bands from 1845 irreducible k-points. The sums over the Fermi surface are at 300 K, without spin–orbit coupling. The plasma frequency is Drude's, unscreened. All electrons are taken to have one mean free path λ, which isn't calculated. Correlations that make electrons heavier are left out.", "These are the figures of the magnetic order that is given, and can change much with that order."], "caution": "The crystal's structure or ground state is in some doubt; see the notes after the results.", "values": {"plasma_frequency_eV": 3.24, "rms_fermi_velocity_1e5_m_per_s": 6.78, "resistivity_times_mean_free_path_1e-16_ohm_m2": 36.8, "lowest_plasma_frequency_eV": 0.34, "highest_plasma_frequency_eV": 4.4, "resistivity_times_mean_free_path_along_best_axis_1e-16_ohm_m2": 20.9, "resistivity_times_mean_free_path_along_worst_axis_1e-16_ohm_m2": 825}, "structure": {"cell": {"a": 6.493, "b": 3.825, "c": 9.226, "beta": 108.33}, "sites": [["Sr", "2e", 0.007, 0.25, 0.3381], ["Sr", "2e", 0.4794, 0.25, 0.6502], ["In", "2e", 0.3183, 0.25, 1.0023], ["N", "2e", 0.7571, 0.25, 0.5084]], "relaxed_in": "r²SCAN+rVV10", "starting_structure": "a calculated one from the Alexandria database"}, "ground_state": {"method": "r²SCAN+rVV10", "program": "dft", "energy_above_hull_meV_per_atom": 81, "magnetic_order": "antiferromagnetic"}, "notes_on_the_results": {"notes": ["The plasma frequency is 4.40 eV along b, 3.46 along a and 0.34 normal to the ab plane, with a root mean square of 3.24. On their own k-mesh, these sums have 0.24 states per eV and atom at the Fermi level.", "The resistivity times λ is 20.9 × 10⁻¹⁶ Ω m² along b, 30.9 along a and 825 normal to the ab plane, with a harmonic mean of 36.8.", "The remaining notes are on the crystal's structure and ground state.", "Another structure of this formula, one built by analogy with a form of Ca₂InN, in space group Cmcm, lies 61 meV per atom below the crystal.", "Only some starts reach its moments, and DFT often gives such a metal moments that the real one lacks, so this one's may not be real."]}, "run_times": {"this_property": ["r²SCAN+rVV10 single point with band energies, 8 runs (8 atoms, 432 k-points, spin-polarised): from 25 s (bands at 104 k-points) to 1.7 min (bands at 320 k-points) on 16 vCPUs, summing to 7.3 min.", "BoltzTraP2, band interpolation and Boltzmann transport, 4 runs (8 atoms, 6 bands): from 5 s (104 irreducible k-points) to 16 s (1,845 irreducible k-points) on 4 vCPUs (Intel Xeon), summing to 32 s.", "Together these used 2.0 vCPU-hours."]}}